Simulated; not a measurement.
{"formula": "Tm2Ti2O7", "space_group": "Fd-3m", "property": "point defect", "of": {"defect": "Ti on Tm's site"}, "method": {"name": "HSE06 supercell at one k-point, with the atoms held where r²SCAN left them after a search in PBEsol, and corrected for its size", "program": "VASP 6.6.1, with our DFT code for the band gap and the permittivities, and pydefect 0.10.1 for the correction"}, "notes": ["Charges from +1 to −3 were calculated, in a supercell of 88 atoms whose images lie 10.0 Å apart. There, at one mean-value k-point, away from Γ, VASP relaxed 19 defect structures with PBEsol, and then, with r²SCAN, the best at each charge that the defect held. A relaxation stops, often at its first step in the second functional, once it is predicted to gain under 4 meV more in the first or 8 meV in the second, and that gain is counted. One that runs out of steps may have up to 50 meV left. The size correction (after Kumagai and Oba) uses a static permittivity of over 200.", "Where Ti has a partly filled d or f shell, its levels are less sure, since its structures and spins come from semilocal functionals, and a hybrid too can misplace such a shell.", "Only the nearest neighbours are listed, so longer bonds may be left out.", "In such a compound of Ti, HSE06's gap may be too wide as well as too narrow, and the levels' depths err with it.", "The remaining notes are on the crystal's structure and ground state.", "A real form can lie above another if it is made at high pressure or temperature. DFT can also misrank two forms, as r²SCAN puts rutile above anatase, and hcp Co above bcc.", "Tm is calculated as trivalent, with its 4f electrons held in the core, so their moment and levels are left out. Its PAW file is pslibrary's, regenerated with an added f projector that was set by agreement with VASP.", "Tm's empty 4f level may really lie below the conduction band, and narrow the gap.", "The gap in r²SCAN is usually too narrow, unless a real 4f level lies inside it."], "caution": "Some of these results are doubtful; see the notes after them.", "structure": {"origin_choice": 2, "cell": {"a": 9.996}, "sites": [["Tm", "16c", 0, 0, 0], ["Ti", "16d", 0.5, 0.5, 0.5], ["O", "8a", 0.125, 0.125, 0.125], ["O", "48f", 0.4176, 0.125, 0.125]], "relaxed_in": "r²SCAN", "starting_structure": "a calculated one from the Materials Project"}, "values": {"host_band_gap_eV": 4.41, "stable_charges": null, "transition_levels": [{"charges": "+1/0", "above_valence_band_eV": 3.36, "below_conduction_band_eV": 1.05}, {"charges": "0/-3", "above_valence_band_eV": null, "below_conduction_band_eV": null}]}, "ground_state": {"method": "r²SCAN", "program": "our DFT code", "energy_above_hull_meV_per_atom": 16, "magnetic_order_without_4f_moments": "none"}, "notes_on_the_results": {"notes": ["VASP then ran HSE06 on five of the defect's structures and on the perfect cell, with the atoms held. Those are the states that were stable in r²SCAN or might become so, with any other spin that lay lowest in PBEsol but that neither of the two could hold, and the hybrid hasn't tested any other charge. The valence-band top is the perfect cell's highest level, moved by r²SCAN's step from its k-point to the true top, and the gap of 4.4 eV is HSE06's by our DFT code. The 4f electrons of Tm are held in the core, so any band edge, level or trapping that they would bring is left out.", "As the Fermi level rises through the gap, the defect's charge seems to go from +1 to 0, then −3. (+1/0) lies 3.36 eV above the valence-band top and 1.05 eV below the conduction-band bottom. (0/−3) isn't settled: at a charge of −2, its hole might trap itself in so polar a crystal, and no distortion that would trap it was calculated. Whatever that state's energy, the charges −1 and −3 cross 3.80 eV above the valence-band top and 0.61 eV below the conduction-band bottom. The charge of 0 may not be stable at all, since the state at a charge of −2 may lie lower.", "Counting from the valence-band top, the study from r²SCAN's energies, in the same gap, has (+1/0) at 3.44 eV; (0/−3) unsettled at 3.65 eV. That study's energy at a charge of 0 isn't plain r²SCAN's, whose self-interaction tends to spread a carrier. The trapped electron's energy is taken from its orbital, as calculated in the same structure without that carrier.", "At a charge of +1, it has 5 O at 1.85 to 1.98 Å, where Tm had 8 O at 2.16 to 2.43 Å (of which 3 O are now 3.08 to 3.41 Å away), and lies 0.7 Å off the site. At a charge of 0, with one unpaired electron and 95% of the atoms' spin on one Ti, it has 5 O at 1.93 to 2.11 Å, where Tm had 8 O at 2.16 to 2.43 Å (of which 3 O are now 3.00 to 3.30 Å away), and lies 0.6 Å off the site. At a charge of −3, it has 5 O at 1.81 to 1.98 Å, where Tm had 8 O at 2.16 to 2.43 Å (of which 3 O are now 3.10 to 3.38 Å away), and lies 0.8 Å off the site.", "With self-interaction taken out, the study in r²SCAN traps an electron 0.97 eV from the conduction-band bottom, at a charge of 0. Methods can differ by half an eV or more on such a carrier, even on one structure.", "These further numbers aren't settled. By HSE06's own states, at +1, 0, −1 and −3, (0/−3) lies 0.54 eV below the conduction-band bottom.", "The remaining notes are on the crystal's structure and ground state.", "The crystal lies 16 meV per atom above another structure of this formula, one from the Materials Project in space group P2_1."], "on_the_method": {"known_error": "This sort of defect wasn't checked systematically, but donors' levels deeper than 0.1 eV were 0.3 eV from measured ones on average, and anion vacancies' 0.5 eV."}}, "run_times": {"this_property": ["Our DFT code, r²SCAN single point (22 atoms, 4×4×4 k-mesh): 8 s on 4 vCPUs (AMD EPYC).", "Our DFT code, HSE06 single point with band energies (22 atoms, 3×3×3 k-mesh, bands at 1 k-point): 32 s on 16 vCPUs (AMD EPYC).", "Our DFT code, r²SCAN single point with band energies (22 atoms, 4×4×4 k-mesh, bands at 4 k-points): 5 s on 4 vCPUs (AMD EPYC).", "Our DFT code, r²SCAN DFPT Γ-point phonons, permittivity and Born charges with their ground state (22 atoms, 4×4×4 k-mesh, 6×6×6 k-mesh for the field's response in a reduced basis): 6.0 min on 16 vCPUs (AMD EPYC).", "pydefect, finite-size charge corrections, 29 runs: 2 to 4 s each on 4 vCPUs, summing to 76 s.", "Its runs, timed or not, include those on the perfect crystal, and the semilocal search for the defect's structures."]}}